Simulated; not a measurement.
{"formula": "Mg10Zn3In3", "space_group": "P-62m", "property": "relaxed structure and formation energy", "method": {"name": "r²SCAN", "program": "dft", "known_error": "On alloys and other crystals with few anions or none in our tests, it missed measured formation enthalpies by 0.05 eV per atom and volumes by 1.5% on average. Its competing phases and elements may have used any of our builds. Put on one zero, their energies agreed within 0.13 meV per atom in nine of ten, but about one magnetic run in fifty ended in another state."}, "notes": ["A learned potential took the relaxation's first steps, and DFT finished it. No distortion of lower symmetry was looked for, except any that an order of spins or orbitals brings, so the crystal may be unstable against one.", "The hull is built from a list of measured and predicted phases of these elements, in the same method. Most of those were relaxed by a learned potential and then loosely by DFT, which in a few left the potential's cell as it was.", "The states at the Fermi level are averaged over about 0.1 eV.", "A label such as Mg1 counts that element's sites, in the structure's order.", "The formation energy is relative to hcp Mg, hcp Zn and tetragonal In.", "Our list of phases has no other structure of this formula, so none was compared."], "structure": {"cell": {"a": 8.295, "c": 5.726}, "sites": [["Mg", "3f", 0.2418, 0, 0], ["Mg", "3g", 0.7563, 0, 0.5], ["Mg", "4h", "1/3", "2/3", 0.243], ["Zn", "3f", 0.6003, 0, 0], ["In", "3g", 0.3973, 0, 0.5]], "relaxed_in": "r²SCAN", "before_relaxation": {"source": "a guess, made by putting other elements into a known structure and scaling its cell", "space_group": "P-62m", "cell": {"a": 8.247, "c": 5.892}, "sites": [["Mg", "3f", 0.2385, 0, 0], ["Mg", "3g", 0.7552, 0, 0.5], ["Mg", "4h", "1/3", "2/3", 0.2503], ["Zn", "3f", 0.6, 0, 0], ["In", "3g", 0.3962, 0, 0.5]]}}, "values": {"formation_energy_eV_per_atom": -0.056, "energy_above_hull_meV_per_atom": 72, "cohesive_energy_eV_per_atom": 1.85, "band_gap_eV": 0.0, "states_at_fermi_level_per_eV_per_atom": 0.33, "unenhanced_sommerfeld_coefficient_mJ_per_K2_per_mol_of_atoms": 0.77, "density_g_per_cm3": 3.81, "volume_Å3_per_atom": 21.32, "magnetic_order": "none", "dimensions_of_bonding": 3, "is_polar": false, "nearest_neighbours_Å": {"Mg–Mg": 2.78, "Mg–In": 2.88, "Mg–Zn": 2.89}, "neighbours": {"Mg1": "3 Zn (2 at 2.89 and 1 at 2.97 Å), 2 In at 3.14 Å and 10 Mg (2 at 3.47 and 8 at 3.50 Å)", "Mg2": "3 In (2 at 2.88 and 1 at 2.98 Å), 2 Zn at 3.14 Å and 10 Mg (6 at 3.50 and 4 at 3.52 Å)", "Mg3": "8 Mg (2 at 2.78 to 2.94 and 6 at 3.50 to 3.52 Å), 3 Zn at 2.89 Å and 3 In at 2.94 Å", "Zn": "9 Mg (6 at 2.89, 1 at 2.97 and 2 at 3.14 Å) and 2 In at 3.32 Å", "In": "9 Mg at 2.88 to 3.14 Å and 2 Zn at 3.32 Å"}, "lowest_mixture_of_other_formulas": [{"formula": "Mg3In", "space_group": "Pm-3m", "share_of_atoms": 0.5, "formation_energy_eV_per_atom": -0.111, "structure_is_from": "the Materials Project"}, {"formula": "MgZn2", "space_group": "P6_3/mmc", "share_of_atoms": 0.281, "formation_energy_eV_per_atom": -0.165, "structure_is_from": "the Materials Project"}, {"formula": "Mg5In2", "space_group": "Ibam", "share_of_atoms": 0.219, "formation_energy_eV_per_atom": -0.119, "structure_is_from": "the Materials Project"}], "energy_above_that_mixture_meV_per_atom": 72}, "notes_on_the_results": {"notes": ["No moments survive from a start with parallel spins."]}, "run_times": {"relaxation_and_ground_state": ["The learned potential PET-MAD, first guess at the structure, which DFT may not use (16 atoms): 12 s on 4 vCPUs (Intel Xeon).", "r²SCAN single point, 4 runs (16 atoms): from 24 s (36 k-points, spin-polarised) to 44 s (324 k-points) on 4 vCPUs, summing to 2.3 min.", "r²SCAN relaxation, 2 runs (16 atoms, 5 steps): 10 s (175 k-points) and 20 s (324 k-points) on 16 vCPUs (AMD EPYC).", "r²SCAN single point with band energies (16 atoms, 175 k-points, bands at 78 k-points): 13 s on 16 vCPUs (AMD EPYC).", "Together these used 21 vCPU-minutes."]}}